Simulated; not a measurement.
{"material": "amorphous SiO₂/largely crystalline HfO₂ with an oxide layer of 75% Al and 25% Ba", "family": "dipole layers between amorphous silica and largely crystalline hafnia", "design": {"dopant": "Ba", "codopant": "Al", "share": 75}, "added_cations_1e14_per_cm2": {"Al": 5.44, "Ba": 1.81}, "method": "Learned potentials made this structure. NEP89 quenched the two films, and PET-MAD relaxed them, and then, with every mass set to 25 u, melted the middle of the stack at 5000 K, held it at 3200 K for 4.5 ps, cooled it to 1400 K in 9 ps and then to 100 K, and relaxed it. r²SCAN at 500 eV (PAW, Γ point, dipole correction) then relaxed it for up to 12 steps, towards 0.12 eV/Å. Atoms tagged 0 stayed where the potentials put them, and those tagged 2 moved as one body. The undoped stacks' and crystalline oxides' values were calculated beforehand in the DFT code, with the same PAW files. A threshold shift is the vacuum step of a blank, which is the same stack with a layer of HfO₂, less this stack's.", "check_against_measurements": "This method missed its check: for six elements, differences between mean shifts were 0.32 V off, where 0.25 was allowed and predicting no change gives 0.44. That supports a large change's direction, and not its size. The other quantities are unchecked. Measured with Al alone, in other stacks: +40 mV for each 10¹⁴/cm² (Suarez-Segovia et al., IEEE Electron Device Letters), and +0.12 V for 0.56 nm of its oxide (Zheng et al., IEEE Transactions on Electron Devices, 2022). No measured shift was compared for Ba.", "limits": "There is no silicon channel, gate metal or fixed charge, and the layer was put at the interface by hand. The potentials have no explicit long-range electrostatics. PET-MAD's energies favour large dipoles more than r²SCAN's do, so it probably exaggerates differences between layers. The slab's free faces can set its gap. The melt's height is fixed by an assumed volume for each oxide, which the added thickness mostly repeats.", "note": "This is one small glass. Its step scatters from glass to glass by 0.6 to 1.2 V, depending on the layer, so only the mean of many is a prediction. A state's shares are as the DFT code divides it among the atoms, and another division would give other shares.", "zero_of_the_shifts": "The blank only adds HfO₂ to HfO₂, which should shift nothing, yet its vacuum step lies 0.26 ± 0.05 V from that of the stack with no layer, for an unknown cause. So the zero of these shifts is unsure by about that much, and those from the blank were mostly more negative than the measured ones.", "threshold_shift_of_all_cells_V": {"mean": -0.43, "standard_error": 0.08, "cells": 127, "mean_from_the_stack_with_no_layer": -0.165}, "r2SCAN": {"vacuum_step_hafnia_less_silica_eV": -1.847, "slab_gap_eV": 3.835, "highest_filled_state_shares": {"O": 0.94, "Si": 0.01, "Hf": 0.02, "Al": 0.03, "Ba": 0.0}, "lowest_empty_state_shares": {"O": 0.41, "Si": 0.0, "Hf": 0.59, "Al": 0.0, "Ba": 0.0}, "threshold_shift_V": 0.571, "largest_force_left_eV_per_angstrom": 0.514, "dopants": {"Al": {"effective_coordination_number": 4.12, "oxygen_bond_angstrom": 1.787, "share_of_its_oxygens_on_Si": 0.44, "share_of_its_oxygens_on_Hf": 0.39}, "Ba": {"effective_coordination_number": 6.18, "oxygen_bond_angstrom": 2.866, "share_of_its_oxygens_on_Si": 0.56, "share_of_its_oxygens_on_Hf": 0.44}}, "Si_O_Si_bridges": 42, "oxygens_on_one_Si": 12, "O_O_bonds": 0}, "structure_from_the_learned_potentials": {"cell_angstrom": [10.5, 10.5, 29.0], "elements": "O O O O O O Si O Si Si Si O O O O O Si Si Si O O O O O O Si Si Si O O O Si O O O O Si O O O O Si O O O O Si Si O O Si Si O O Si O O O O O Si Si Si Si O O O Si O O O Si O O Hf O O Hf Hf Hf O O O Hf O O O O Hf O O O Hf O O Hf O O O O Hf O Hf O O Hf O O O O O O Hf Hf Hf O Hf Hf O O O Hf Hf O Hf O O O Hf O Hf O O O O O O O O Hf Hf O O Hf O O O Al O O O Ba O Al O O Al O Al Al Ba O Al", "tags": "0100011001001011101011011001110111101000011011110111000011000001101010102222111211211221221221212221112212222111221111111222111212112121212222111111111111111111111", "positions_angstrom": [[2.609, 7.785, 8.336], [5.961, 5.571, 11.718], [5.663, 5.964, 8.553], [4.306, 8.141, 6.388], [8.296, 1.01, 6.225], [7.241, 7.864, 12.088], [9.513, 4.191, 11.68], [8.242, 5.737, 7.548], [5.286, 4.387, 8.487], [2.483, 5.968, 16.451], [10.488, 8.053, 6.502], [6.395, 3.799, 7.478], [2.616, 10.438, 11.838], [2.153, 3.563, 5.768], [5.19, 3.796, 9.976], [1.256, 9.712, 9.445], [3.809, 2.475, 13.495], [8.825, 5.439, 6.062], [1.263, 8.121, 9.171], [3.838, 4.085, 7.825], [4.754, 0.901, 10.349], [4.382, 3.751, 12.633], [0.274, 1.742, 6.058], [9.222, 2.904, 12.627], [5.084, 9.337, 11.844], [6.728, 1.001, 6.555], [0.624, 3.317, 6.302], [2.048, 7.154, 13.903], [7.714, 6.775, 9.852], [7.424, 1.611, 14.358], [6.477, 1.127, 8.183], [5.781, 0.188, 9.31], [0.34, 4.968, 12.243], [6.932, 9.864, 10.143], [4.596, 1.154, 12.977], [6.797, 8.0, 7.572], [0.84, 3.513, 9.43], [1.538, 8.068, 5.984], [9.853, 0.628, 8.253], [2.889, 5.972, 6.313], [6.051, 10.086, 6.131], [1.442, 5.778, 11.306], [1.349, 1.97, 9.489], [4.785, 4.361, 5.408], [3.493, 7.701, 14.39], [1.824, 4.61, 10.192], [4.178, 0.182, 11.72], [0.413, 0.602, 9.587], [9.567, 6.902, 5.764], [9.871, 3.736, 10.164], [6.711, 9.37, 11.693], [7.318, 6.41, 11.364], [9.976, 4.324, 5.732], [4.895, 9.647, 8.453], [7.15, 6.618, 8.366], [6.222, 2.207, 5.571], [2.38, 6.341, 12.506], [1.059, 7.116, 10.444], [7.487, 4.775, 5.299], [0.604, 3.731, 7.857], [3.409, 4.463, 6.291], [5.507, 8.925, 7.134], [6.265, 3.812, 5.857], [5.577, 3.965, 11.535], [0.876, 8.228, 13.865], [0.049, 7.833, 8.154], [8.437, 5.382, 11.904], [2.859, 7.511, 6.753], [1.571, 6.03, 15.092], [9.984, 9.557, 6.153], [7.504, 0.013, 12.554], [9.77, 0.587, 6.646], [8.858, 3.567, 21.687], [1.865, 8.818, 21.694], [7.108, 10.232, 22.172], [3.608, 1.172, 23.701], [0.175, 5.428, 20.08], [3.903, 9.039, 18.07], [1.796, 1.381, 19.777], [5.36, 2.319, 23.275], [8.886, 0.479, 18.224], [5.322, 2.827, 17.68], [3.613, 8.863, 23.652], [10.35, 9.486, 18.337], [7.285, 2.796, 19.357], [1.861, 6.096, 21.884], [7.111, 6.422, 23.696], [0.403, 7.712, 19.108], [7.11, 4.981, 22.171], [1.86, 3.568, 21.69], [8.738, 5.481, 17.979], [5.363, 3.565, 21.688], [3.609, 10.231, 22.176], [7.007, 0.307, 20.012], [8.86, 8.816, 21.69], [7.067, 4.424, 18.158], [0.111, 6.422, 23.698], [5.358, 0.844, 21.886], [7.11, 1.173, 23.697], [5.867, 9.277, 14.372], [9.093, 6.588, 19.521], [3.787, 5.083, 16.038], [8.859, 2.319, 23.272], [3.611, 3.614, 23.646], [0.078, 0.006, 20.113], [1.862, 7.567, 23.276], [1.86, 0.846, 21.886], [0.109, 1.174, 23.699], [3.612, 6.42, 23.697], [5.798, 8.411, 18.973], [6.925, 0.292, 16.377], [8.549, 8.392, 18.484], [0.11, 10.233, 22.175], [3.61, 4.981, 22.17], [7.072, 9.817, 18.198], [1.943, 2.136, 16.439], [5.167, 1.59, 19.574], [3.378, 3.342, 17.125], [0.149, 2.484, 19.468], [1.883, 10.467, 18.264], [7.281, 3.794, 16.214], [5.361, 7.568, 23.272], [1.86, 2.319, 23.274], [0.109, 8.864, 23.65], [5.226, 6.647, 19.734], [5.125, 0.251, 18.154], [3.262, 2.575, 19.032], [8.86, 0.843, 21.884], [1.944, 6.297, 19.336], [5.358, 8.816, 21.687], [6.248, 2.148, 15.899], [3.619, 5.312, 20.063], [5.361, 6.093, 21.882], [7.159, 5.717, 20.07], [7.107, 8.865, 23.647], [3.644, 0.338, 20.177], [7.11, 3.616, 23.648], [3.419, 7.767, 19.593], [0.107, 3.615, 23.645], [0.11, 4.983, 22.172], [8.861, 7.568, 23.275], [8.861, 6.095, 21.884], [0.413, 9.8, 16.368], [8.908, 1.677, 19.84], [2.49, 7.299, 17.358], [3.307, 10.097, 16.047], [8.708, 9.194, 14.803], [7.771, 1.82, 12.652], [2.211, 2.319, 13.249], [4.974, 8.239, 16.622], [10.497, 0.697, 11.158], [0.189, 3.258, 14.792], [5.563, 5.681, 18.032], [1.838, 0.372, 16.481], [1.933, 4.9, 17.639], [6.742, 2.916, 11.818], [7.335, 10.192, 14.587], [0.439, 0.517, 14.005], [4.357, 9.04, 15.152], [10.389, 9.464, 14.65], [5.947, 6.424, 15.078], [4.38, 2.608, 15.085], [1.242, 0.817, 12.479]]}, "structure_after_r2SCAN": {"cell_angstrom": [10.5, 10.5, 29.0], "elements": "O O O O O O Si O Si Si Si O O O O O Si Si Si O O O O O O Si Si Si O O O Si O O O O Si O O O O Si O O O O Si Si O O Si Si O O Si O O O O O Si Si Si Si O O O Si O O O Si O O Hf O O Hf Hf Hf O O O Hf O O O O Hf O O O Hf O O Hf O O O O Hf O Hf O O Hf O O O O O O Hf Hf Hf O Hf Hf O O O Hf Hf O Hf O O O Hf O Hf O O O O O O O O Hf Hf O O Hf O O O Al O O O Ba O Al O O Al O Al Al Ba O Al", "tags": "0100011001001011101011011001110111101000011011110111000011000001101010102222111211211221221221212221112212222111221111111222111212112121212222111111111111111111111", "positions_angstrom": [[2.609, 7.785, 8.336], [6.134, 5.579, 11.677], [5.663, 5.964, 8.553], [4.306, 8.141, 6.388], [8.296, 1.01, 6.225], [7.36, 7.88, 12.028], [9.686, 4.243, 11.723], [8.242, 5.737, 7.548], [5.286, 4.387, 8.487], [2.802, 6.0, 16.114], [10.488, 8.053, 6.502], [6.395, 3.799, 7.478], [2.718, 10.534, 11.731], [2.153, 3.563, 5.768], [5.215, 3.805, 9.974], [1.209, 9.697, 9.5], [4.011, 2.483, 13.455], [8.825, 5.439, 6.062], [1.26, 8.12, 9.167], [3.838, 4.085, 7.825], [4.872, 0.961, 10.314], [4.661, 3.745, 12.653], [0.274, 1.742, 6.058], [9.394, 2.979, 12.709], [5.142, 9.341, 11.723], [6.728, 1.001, 6.555], [0.624, 3.317, 6.302], [2.378, 7.143, 13.598], [7.807, 6.756, 9.811], [7.433, 1.606, 14.131], [6.477, 1.127, 8.183], [5.83, 0.158, 9.285], [0.535, 5.014, 12.222], [6.978, 9.79, 10.054], [4.732, 1.131, 12.925], [6.797, 8.0, 7.572], [0.898, 3.498, 9.406], [1.538, 8.068, 5.984], [9.853, 0.628, 8.253], [2.889, 5.972, 6.313], [6.051, 10.086, 6.131], [1.595, 5.758, 11.197], [1.389, 1.949, 9.443], [4.785, 4.361, 5.408], [3.803, 7.7, 14.136], [1.925, 4.585, 10.096], [4.283, 0.216, 11.643], [0.422, 0.615, 9.612], [9.567, 6.902, 5.764], [9.971, 3.737, 10.209], [6.787, 9.371, 11.634], [7.482, 6.429, 11.334], [9.976, 4.324, 5.732], [4.895, 9.647, 8.453], [7.15, 6.618, 8.366], [6.222, 2.207, 5.571], [2.716, 6.28, 12.244], [1.086, 7.092, 10.417], [7.487, 4.775, 5.299], [0.604, 3.731, 7.857], [3.409, 4.463, 6.291], [5.507, 8.925, 7.134], [6.265, 3.812, 5.857], [5.753, 3.981, 11.472], [1.207, 8.205, 13.443], [0.049, 7.833, 8.154], [8.62, 5.453, 11.928], [2.859, 7.511, 6.753], [1.851, 6.068, 14.793], [9.984, 9.557, 6.153], [7.68, 0.069, 12.324], [9.77, 0.587, 6.646], [9.224, 3.524, 21.228], [2.231, 8.776, 21.235], [7.474, 10.189, 21.714], [3.974, 1.13, 23.242], [0.541, 5.354, 19.649], [4.137, 9.212, 17.76], [2.116, 1.306, 19.277], [5.726, 2.276, 22.816], [9.249, 0.41, 17.792], [5.614, 3.098, 17.451], [3.98, 8.821, 23.194], [10.676, 9.391, 17.936], [7.58, 2.729, 19.029], [2.227, 6.054, 21.426], [7.477, 6.38, 23.238], [0.72, 7.654, 18.757], [7.476, 4.939, 21.712], [2.227, 3.526, 21.231], [9.133, 5.365, 17.56], [5.729, 3.522, 21.23], [3.975, 10.188, 21.717], [7.392, 0.243, 19.602], [9.226, 8.773, 21.232], [7.387, 4.389, 17.8], [0.478, 6.38, 23.24], [5.725, 0.802, 21.428], [7.476, 1.131, 23.238], [6.173, 9.242, 14.015], [9.458, 6.495, 19.094], [4.099, 5.108, 15.724], [9.225, 2.277, 22.813], [3.977, 3.571, 23.188], [0.43, -0.041, 19.686], [2.228, 7.525, 22.818], [2.226, 0.803, 21.427], [0.476, 1.131, 23.24], [3.978, 6.378, 23.238], [6.039, 8.545, 18.661], [7.401, 0.09, 15.994], [8.861, 8.285, 18.062], [0.476, 10.19, 21.716], [3.976, 4.939, 21.712], [7.407, 9.713, 17.806], [2.123, 2.135, 16.224], [5.55, 1.69, 19.188], [3.631, 3.344, 16.788], [0.484, 2.411, 18.978], [2.178, 10.426, 17.779], [7.82, 3.399, 16.086], [5.727, 7.526, 22.814], [2.226, 2.276, 22.816], [0.475, 8.822, 23.191], [5.574, 6.702, 19.272], [5.6, 0.547, 17.579], [3.611, 2.523, 18.707], [9.226, 0.8, 21.426], [2.3, 6.309, 18.96], [5.724, 8.774, 21.229], [6.501, 1.907, 15.858], [4.018, 5.311, 19.582], [5.727, 6.051, 21.423], [7.507, 5.651, 19.642], [7.474, 8.822, 23.188], [4.062, 0.181, 19.625], [7.476, 3.573, 23.19], [3.755, 7.79, 19.206], [0.473, 3.573, 23.187], [0.476, 4.941, 21.713], [9.227, 7.526, 22.817], [9.227, 6.052, 21.426], [0.748, 9.477, 16.036], [9.246, 1.6, 19.397], [2.842, 7.322, 17.022], [3.566, 10.179, 15.62], [9.05, 9.217, 14.279], [7.954, 1.878, 12.491], [2.412, 2.43, 13.18], [5.315, 8.451, 16.336], [10.602, 0.802, 11.229], [0.119, 3.468, 15.073], [6.075, 5.866, 17.535], [1.98, 0.368, 15.825], [2.201, 4.921, 17.266], [6.986, 2.992, 11.626], [7.637, 10.178, 14.215], [1.008, 0.477, 14.134], [4.655, 9.102, 14.817], [10.723, 9.333, 14.324], [6.206, 6.486, 14.79], [4.595, 2.546, 15.039], [1.46, 0.983, 12.458]]}, "run_times": ["melt and quench of 2 cells with the learned potential PET-MAD, 64 runs (163 atoms): 2,420 to 5,878 s each on 4 vCPUs (AMD EPYC, Intel Xeon).", "r²SCAN relaxation, 127 runs (163 atoms): 106 to 1,000 s each on 16 vCPUs (AMD EPYC, Intel Xeon).", "HSE06 single point, 4 runs (163 atoms): 404 to 1,352 s each on 16 vCPUs (AMD EPYC, Intel Xeon)."]}